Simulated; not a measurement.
{"formula": "RaTcO3", "space_group": "P6_3/mmc", "property": "band gap", "method": {"name": "HSE06, without phonons or spin–orbit coupling", "program": "dft", "known_error": "In our one test on a magnet of a 4d or 5d metal HSE06's gap was about 2 eV wider than the measured one, and in 44 magnetic insulators of 3d metals it missed by 0.7 eV on average."}, "notes": ["HSE06's band edges were sought on its k-mesh, at points where the ground state's bands lie at or near their edges, and where its own levels pointed to a narrower gap. So a place that symmetry doesn't fix is usually taken from those bands, and is only rough.", "Excitations within a partly filled d shell can absorb light far below this gap.", "Spin–orbit coupling, which is left out, may change this gap.", "Coordinates of k are in the reciprocal axes of the conventional cell.", "The remaining notes are on the crystal's structure and ground state.", "Nearly all the compounds of Ra from which the hull is built are copies of like elements' compounds, so a missing competing phase is likelier than usual.", "r²SCAN can choose the wrong magnetic order, or give one to a crystal that really has none."], "structure": {"cell": {"a": 5.895, "c": 9.619}, "sites": [["Ra", "2a", 0, 0, 0], ["Ra", "2c", "1/3", "2/3", 0.25], ["Tc", "4f", "1/3", "2/3", 0.6146], ["O", "6g", 0.5, 0, 0], ["O", "6h", 0.818, 0.636, 0.25]], "relaxed_in": "r²SCAN", "starting_structure": "a guess, made by putting other elements into another crystal's structure, with its cell estimated from like compounds, by learned potentials and a fit to DFT's volumes"}, "values": {"band_gap_eV": 3.03, "gap_type": "indirect", "valence_top_at": "H", "conduction_bottom_at": "Γ", "least_direct_gap_eV": 3.16, "least_direct_gap_at": "near k = (0.33, 0, 0)", "band_gap_with_spin_orbit_eV": null}, "ground_state": {"method": "r²SCAN", "program": "dft", "energy_above_hull_meV_per_atom": 0, "band_gap_eV": 1.69, "band_gap_with_spin_orbit_eV": 1.67, "magnetic_order": "antiferromagnetic"}, "notes_on_the_results": {"notes": ["HSE06 with spin–orbit coupling isn't set up here for magnets. The change that the coupling makes in r²SCAN would leave a gap of 3.00 eV, but what it does to this partly filled shell there needn't hold in HSE06."]}, "run_times": {"this_property": ["HSE06 single point with band energies (20 atoms, 18 k-points, bands at 3 k-points, spin-polarised): 42 s on 32 vCPUs (Intel Xeon)."]}}